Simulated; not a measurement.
{"formula": "Ag2CdSiS4", "space_group": "Pmn2_1", "property": "doping limits", "method": {"name": "r²SCAN supercells of the charged native defects, at one k-point, corrected for their size, and set against HSE06's band edges", "program": "VASP 6.6.1, with our DFT code for the band edges and the permittivity, and pydefect 0.10.1 for the correction", "known_error": "Where two crystals' limits differed by 0.75 eV or more, the one with the lower value had reached the higher measured carrier density in 26 of 26 p-type pairs, mostly against three oxides, and 36 of 47 n-type ones, and in wide gaps the limits can be too hopeful by 0.7 eV or more."}, "notes": ["The limits are from vacancies of Ag, Cd, Si and S; the vacancy of a whole SiS₄ ion; interstitial Ag, Cd, Si and S; the antisites S on Ag, S on Cd, S on Si, Ag on S, Cd on S, Cd on Ag, Si on Ag, Si on Cd, Ag on Cd, Cd on Si and Si on S. Net charges are in brackets, with any spin. With its electrons paired, each is taken at its usual charges, or, if it has none, at growing charges of both signs, up to one that is too great for it, and beyond 4 only as far as its ions' full charges lead. Unpaired electrons are tried where one of those states has a level for them. A listed state needn't be the defect's stable one anywhere in the gap, and at a high charge may include carriers that the host traps beside it. No molecular ion was calculated as an interstitial. The supercell has 48 atoms, and its images lie 9.7 Å apart. There, at one mean-value k-point, away from Γ, VASP relaxed 106 defect structures with PBEsol, and then, with r²SCAN, each defect's best at each charge that it held. A relaxation stops, often at its first step in the second functional, once it is predicted to gain under 4 meV more in the first or 8 meV in the second, and that gain is counted. One that runs out of steps may have up to 50 meV left. The size correction (after Kumagai and Oba) uses a static permittivity of 8.1 to 9.3 by axis.", "A limit is the Fermi level at which the first of these native defects costs nothing, and says nothing of whether a dopant dissolves or is shallow.", "The remaining notes are on the crystal's structure and ground state.", "r²SCAN puts Cu's and Ag's filled d levels too high, so such a compound's gap is typically 0.6 to 1.1 eV too narrow, and can close."], "values": {"host_band_gap_eV": 2.2, "p_type_limit_above_valence_band_eV": 0.16, "n_type_limit_below_conduction_band_eV": 0.87, "growth_for_these_limits": "the best for each doping"}, "structure": {"cell": {"a": 7.649, "b": 7.043, "c": 6.607}, "sites": [["Ag", "4b", 0.2397, 0.1732, 0], ["Cd", "2a", 0, 0.3631, 0.4813], ["Si", "2a", 0, 0.6766, 0.9833], ["S", "2a", 0, 0.3945, 0.8677], ["S", "2a", 0, 0.6814, 0.3056], ["S", "4b", 0.2263, 0.828, 0.8799]], "relaxed_in": "r²SCAN", "starting_structure": "a calculated one from the Materials Cloud three-dimensional crystals database, as copied in the data set Massive Atomic Diversity"}, "ground_state": {"method": "r²SCAN", "program": "our DFT code", "energy_above_hull_meV_per_atom": 0, "magnetic_order": "none"}, "notes_on_the_results": {"notes": ["Aligned by the mean electrostatic potential, HSE06's valence-band top lies 0.50 eV below r²SCAN's, and its conduction-band bottom 0.20 eV above r²SCAN's, whose gap is 1.51 eV with the supercell's settings. The chemical potentials are bounded by the crystal's competing phases, calculated in our DFT code with r²SCAN at 0 K. Any lower form of its own formula is ignored.", "p-type limit: 0.16 eV, counted from the valence-band top into the gap. With the Fermi level there, Cd on Ag (+) costs nothing. By HSE06's edges that is too near the edge to tell whether p-type doping is hindered. This is in the growth that favours p-type doping most, with chemical potentials, counted from the elements at 0 K, of −0.28 eV for Ag, −1.78 eV for Cd, −2.28 eV for Si and 0.00 eV for S, in equilibrium with elemental S, solid SiS₂ from the Materials Project and solid Ag₁₀Si₃S₁₁ from the Materials Project.", "In that growth, with the Fermi level at the valence-band top, the formation energies, in the order in which the donors would pin it, are −0.16 eV for Cd on Ag (+), 0.26 eV for interstitial Ag (+), 0.71 eV for Si on Cd (2+), 1.71 eV for Si on Ag (3+), 1.21 eV for interstitial Cd (2+), 1.40 eV for the S vacancy (2+), 2.24 eV for Ag on S (3+), 3.17 eV for the SiS₄ vacancy (4+), 1.79 eV for S on Cd (2+), 1.82 eV for S on Si (2+), 3.58 eV for the SiS₄ vacancy (3+, spin 1/2), 2.42 eV for Si on Ag (2+, spin 1/2), 1.23 eV for S on Ag (+), 2.88 eV for interstitial Si (2+), 2.90 eV for Cd on S (2+), 3.14 eV for Ag on S (2+, spin 1/2), 1.64 eV for S on Cd (+, spin 1/2), 2.04 eV for S on Si (+, spin 1/2), 2.07 eV for Si on Cd (+, spin 1/2), 2.18 eV for Ag on S (+), 2.29 eV for interstitial Cd (+, spin 1/2), 2.48 eV for the S vacancy (+, spin 1/2), 3.65 eV for Cd on S (+, spin 1/2) and 4.14 eV for interstitial Si (+, spin 1/2). Where a defect costs more at a greater charge, by these energies it never takes that charge with the Fermi level in the gap. Cd on Ag (+) has 4 S at 2.55 Å, where Ag had 4 S at 2.52 to 2.58 Å.", "n-type limit: 0.87 eV, counted from the conduction-band bottom into the gap. With the Fermi level there, Ag on Cd (−) costs nothing. This is in the growth that favours n-type doping most, with chemical potentials, counted from the elements at 0 K, of 0.00 eV for Ag, −1.00 eV for Cd, −0.97 eV for Si and −0.66 eV for S, in equilibrium with elemental Ag, solid Cd₄SiS₆ from the Materials Project and solid Cd₂SiS₄ from Alexandria. The limit depends on how stable solid Cd₂SiS₄ really is, for which only a predicted structure was used.", "In that growth, with the Fermi level at the conduction-band bottom, the formation energies, in the order in which the acceptors would pin it, are −0.87 eV for Ag on Cd (−), −0.78 eV for the Ag vacancy (−), −0.88 eV for the Cd vacancy (2−), 0.28 eV for Cd on Si (2−), 0.41 eV for the Cd vacancy (−, spin 1/2), 2.54 eV for the Si vacancy (4−), 1.32 eV for the S vacancy (2−), 2.41 eV for the Si vacancy (3−, spin 1/2), 2.94 eV for Ag on S (3−), 2.02 eV for interstitial S (2−), 2.28 eV for Si on S (2−), 2.57 eV for Ag on S (2−, spin 1/2), 5.15 eV for Cd on S (4−), 1.34 eV for the S vacancy (−, spin 1/2), 1.41 eV for Cd on Si (−, spin 1/2), 4.30 eV for Cd on S (3−, spin 1/2), 3.06 eV for Cd on S (2−), 2.04 eV for Ag on S (−), 2.34 eV for interstitial S (−, spin 1/2), 2.52 eV for Si on S (−, spin 1/2) and 3.20 eV for Cd on S (−, spin 1/2). Where a defect costs more at a greater charge, by these energies it never takes that charge with the Fermi level in the gap. For a lower form of Ag on S (−) and a lower form of Cd on S (4−) there is only a rough estimate from PBEsol, by which each would pin the Fermi level later. Ag on Cd (−) has 4 S at 2.52 to 2.57 Å, where Cd had 4 S at 2.53 to 2.58 Å.", "Interstitial Si (4+), interstitial Si (3+), S on Ag (3+), S on Ag (2+), S on Cd (4+), S on Cd (3+), Cd on S (4+) and Cd on S (3+) are left out, since each doesn't hold that charge here, and takes electrons from the valence band or from distant atoms. Whether a defect holds a charge was tested only in PBEsol or r²SCAN, so a state that is left out might be held with the Fermi level between r²SCAN's band edge and HSE06's. The p-type limit lies beyond r²SCAN's own band edge, so such a state could pin the Fermi level sooner. A hole or an electron in a wide orbital that is made of a band's own states is taken to move with that band's edge from r²SCAN to HSE06. The formation energies above include that change, which is 0.50 eV for S on Cd (+, spin 1/2)."]}, "run_times": {"this_property": ["Our DFT code, r²SCAN single point (16 atoms, 36 k-points): 16 s on 4 vCPUs (AMD EPYC).", "Our DFT code, HSE06 single point (16 atoms, 36 k-points): 73 s on 16 vCPUs (AMD EPYC).", "Our DFT code, r²SCAN single point with band energies (16 atoms, 54 k-points, bands at 4 k-points): 20 s on 4 vCPUs (AMD EPYC).", "Our DFT code, r²SCAN DFPT Γ-point phonons, permittivity and Born charges with their ground state (16 atoms, 48 k-points, further k-points of its own for the field's response): 98 s on 16 vCPUs (AMD EPYC).", "pydefect, finite-size charge corrections, 151 runs: 2 to 3 s each on 4 vCPUs, summing to 5.3 min.", "Its runs, timed or not, include those on the perfect crystal, and any on an element, but not those behind its hull of competing phases."]}}